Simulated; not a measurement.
{"property": "adsorption energy beyond DFT", "adsorbate": "SiCl4", "adsorbate_name": "silicon tetrachloride", "adsorbate_formula": "Cl4Si", "surface": "bare Cu(100)", "series": ["Adsorption of the chlorosilanes on bare Cu(100), changing the number of Cl", "Adsorption of the methylchlorosilanes on bare Cu(100), changing the number of Cl", "Adsorption of the compounds SiX4 on bare Cu(100), changing the ligands", "Adsorption of the compounds MCl4 on bare Cu(100), changing the central atom M", "Adsorption of SiCl4 on bare Cu, changing the face"], "definition": "The energy of the slab with one adsorbate, less those of the relaxed clean slab and the free adsorbate, so that a negative one means binding. It has no zero-point, thermal or spin–orbit term.", "slab": "The slab was cut from the bulk crystal, with 4 atomic layers. The lowest 2 are held at the bulk's places. Its cell has 64 Cu, and one adsorbate on one side, which is 0.99 per nm².", "structures": "A value beyond DFT is from single points on r²SCAN+rVV10's lattice and structures, and not at its own minimum. The structure with the adsorbate is the lowest found in which it stays whole, from poses that learned potentials proposed. No atom of it is within bonding distance of the surface, and it has no ordinary hydrogen bond.", "methods": {"RPA": "Exact exchange and the RPA's correlation on PBEsol's orbitals, with PAW, cutoffs of 570 eV for the orbitals and 200 eV for the response, and the DFT code's own corrections for that cutoff and for the mesh. It takes the whole slab, without spin, in a cell 24 Å high, with a shifted 2×2 mesh, and the free adsorbate in a box. The slab has Fermi–Dirac smearing of 0.1 eV.", "the functionals": "Plane-wave PAW DFT, with a dipole correction and Gaussian smearing of 0.2 eV, extrapolated to none. r²SCAN+rVV10 relaxed the slabs at a cutoff of 570 eV with a shifted 2×2 mesh, and their energies are single points with a shifted 4×4 mesh. rev-vdW-DF2 and vdW-DF2 each relaxed the lowest structure and its references again, with no search of its own (so a looser form may be lower in it) and with the slab scaled to its own lattice, at 510 eV (570 for vdW-DF2). The free adsorbate is in a box, at Γ with 0.01 eV of smearing. The DFT code's cutoffs are the middle of a smooth edge, and its single points have its search for lower electronic states. The slab's runs have no spin."}, "known_errors": {"beyond DFT": "This sort of face and adsorbate is unchecked against measurements. Against 16 measured energies of NH₃ and small organic molecules on Cu, Ag, Au and Pt, RPA erred by 0.12 eV (18%) on average, and missed our marks for changes between like cases; r²SCAN+rVV10 erred by 0.22 eV (31%) in the same cases. In tests of convergence alone, a finer mesh or a higher response cutoff moved the RPA by 0.01 eV (1%) on average.", "the functionals": "Against 16 measured energies of NH₃ and small organic molecules on Cu, Ag, Au and Pt, r²SCAN+rVV10 failed our check. It missed them by 0.22 eV on average (31% of their mean), always binding too strongly, and changes between like cases by 0.22 eV (42%). The other methods' errors in the energies were 11% in rev-vdW-DF2, 34% in vdW-DF2 and 55% in RPBE (4 cases). None of those adsorbates had Cl or Si. Against the RPA on its own structures, on Cu, Ru, Mo and TiN, r²SCAN+rVV10 bound molecules more strongly by 0.42 eV on average (44%, in 38 cases), and atoms and radicals by 0.45 eV (12%, in 17). rev-vdW-DF2 did so by 21% and 13%. In 70 random cases, two searches that were at least as thorough as this one differed by over 0.05 eV in five (by up to 1.2 eV, or about 50%), and in a sixth only one of them found a minimum with the molecule whole. So a lower structure is missed in a few per cent or more. In 25 cases, 1.3 to 2 times the area moved the energy by 0.02 eV on average (1%), and 0.19 at most. On ten metallic faces two more held layers moved CO's and O's energies by 0.06 eV on average (2%), and by 0.13 at most."}, "notes": ["In r²SCAN+rVV10 the search also met a lower product of a reaction, so the whole adsorbate is at best metastable."], "adsorption_energy_eV": {"RPA": -0.31, "r²SCAN+rVV10": -0.56, "rev-vdW-DF2": -0.41, "vdW-DF2": -0.38}, "agreement": "All the methods agree on the sign.", "structure": {"about": "In Å, from the slab's nearest atom, with z along the outward normal.", "cell_ang": [[10.07, 0.0, 0.0], [0.0, 10.07, 0.0], [0.0, 0.0, 26.0]], "adsorbate": ["Si 0.85 1.60 3.73", "Cl 0.33 -0.24 3.06", "Cl 2.71 2.07 3.08", "Cl -0.47 2.97 3.02", "Cl 0.82 1.61 5.75"], "nearest_atoms_of_the_slab": ["Cu 0.00 0.00 0.00", "Cu -0.01 2.53 -0.01", "Cu 2.52 2.52 0.00", "Cu -2.53 2.52 -0.02", "Cu 0.00 5.05 -0.02", "Cu 2.53 -0.01 -0.02", "Cu 0.00 -2.52 -0.02", "Cu 5.04 2.52 -0.02", "Cu -2.52 0.00 -0.02", "Cu -2.52 5.04 -0.02"]}, "run_times": ["the RPA on PBEsol's orbitals, in the DFT code, 2 runs (64 to 69 atoms): 208 to 211 s each on one H100.", "the RPA on PBEsol's orbitals, for the free adsorbate, in the DFT code (5 atoms): 21 s on one H100."]}